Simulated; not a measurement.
{"formula": "Ag8Zn4Bi", "space_group": "I4/mmm", "property": "electric field gradients and quadrupole couplings", "method": {"name": "r²SCAN", "program": "dft", "known_error": "In our tests on 74 crystals, 83 quadrupole couplings of various elements lay typically 10% from the measured ones, and within 25% four times in five, though small ones can be far off."}, "notes": ["Spin–orbit coupling is left out, which can move the gradients at and beside Bi. In our tests it moved some heavy elements' by next to nothing, and Bi's in Bi₂Se₃ by over half."], "caution": "Some of these results are doubtful; see the notes after them.", "values": {"sites": null}, "structure": {"cell": {"a": 9.331, "c": 5.212}, "sites": [["Ag", "8i", 0.3508, 0, 0], ["Ag", "8j", 0.2805, 0.5, 0], ["Zn", "8f", 0.25, 0.25, 0.25], ["Bi", "2a", 0, 0, 0]], "relaxed_in": "r²SCAN", "starting_structure": "a calculated one from the Alexandria database"}, "ground_state": {"method": "r²SCAN", "program": "dft", "energy_above_hull_meV_per_atom": 29, "magnetic_order": "none"}, "notes_on_the_results": {"notes": ["The gradients are for atoms at rest. Vzz is the tensor's principal value of largest size, in 10²¹ V/m², and η its asymmetry. C_Q is the size of eQVzz/h, for ²⁰⁹Bi, which has spin 9/2 and Q = −422 mb (arXiv:2503.19488). A site's number counts its element's sites in the structure's order. None is given as a value, since a gradient at Bi didn't settle.", "The gradient at Bi didn't settle, since its Vzz of about −0.01 changes by 1.10 on a coarser mesh of k-points.", "Vzz at other sites: Ag1 −1.72 (with η = 0.86, so of unsure sign), Ag2 −4.88, Zn +5.24 (with η = 0.80, so of unsure sign).", "At another element's site that isn't called unsure, a coarser mesh of k-points may change the gradient by up to a quarter, or by 0.04 × 10²¹ V/m² where it is small."]}, "run_times": {"this_property": ["r²SCAN single point with electric field gradients (13 atoms, 864 k-points, 800 eV cutoff): 34 s on 16 vCPUs (AMD EPYC).", "r²SCAN single point with electric field gradients (13 atoms, 384 k-points, 800 eV cutoff): 51 s on 4 vCPUs (AMD EPYC).", "Together these used 12 vCPU-minutes."]}}